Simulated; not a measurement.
{"formula": "Be4Te3Se", "space_group": "P-4m2", "property": "point defect", "of": {"defect": "Li on Be's site", "site": ["Be", "2g", 0, 0.5, 0.6103]}, "method": {"name": "DD-RSH-CAM supercell at one k-point, with the atoms held where r²SCAN left them after a search in PBEsol, and corrected for its size", "program": "VASP 6.6.1, with our DFT code for the band gap and the permittivities, and pydefect 0.10.1 for the correction", "known_error": "Four deep acceptors' levels were 0.4 to 1.2 eV deeper than measured."}, "notes": ["Charges from +1 to −1 were calculated, in a supercell of 64 atoms whose images lie 11.1 Å apart. There, at one mean-value k-point, away from Γ, VASP relaxed nine defect structures with PBEsol, and then, with r²SCAN, the best at each charge that the defect held. A relaxation stops, often at its first step in the second functional, once it is predicted to gain under 4 meV more in the first or 8 meV in the second, and that gain is counted. One that runs out of steps may have up to 50 meV left. The size correction (after Kumagai and Oba) uses a static permittivity of 8.1 to 8.2 by axis. Of two sites it is on the one that is lowest at a charge of −1, by 0.35 eV in PBEsol. Its other charges were started only there, and on another site its levels may differ.", "Only the nearest neighbours are listed, so longer bonds may be left out.", "A shallow level's depth isn't the hybrid's own, since the model takes its mass and permittivity from the study in r²SCAN.", "The remaining notes are on the crystal's structure and ground state.", "The gap in r²SCAN is typically 20 to 30% too narrow, by our tests.", "With spin–orbit coupling a gap in r²SCAN is usually too narrow, so it needn't be nearer the real one than the gap without."], "caution": "Some of these results are doubtful; see the notes after them.", "values": {"host_band_gap_eV": 2.9, "stable_charges": [0, -1], "transition_levels": [{"charges": "0/-1", "above_valence_band_eV": 0.1, "below_conduction_band_eV": 2.81, "kind": "shallow acceptor"}]}, "structure": {"cell": {"a": 3.92, "c": 11.049}, "sites": [["Be", "2g", 0, 0.5, 0.13], ["Be", "2g", 0, 0.5, 0.6103], ["Te", "1a", 0, 0, 0], ["Te", "2f", 0.5, 0.5, 0.2595], ["Se", "1d", 0, 0, 0.5]], "relaxed_in": "r²SCAN", "starting_structure": "a calculated one, made by putting other elements into a structure from the Materials Project or the Crystallography Open Database and relaxing it with the learned potential PET-OMat"}, "ground_state": {"method": "r²SCAN", "program": "our DFT code", "energy_above_hull_meV_per_atom": 28, "magnetic_order": "none"}, "notes_on_the_results": {"notes": ["VASP then ran DD-RSH-CAM on two of the defect's structures and on the perfect cell, with the atoms held. Those are the states that were stable in r²SCAN or might become so, and the hybrid hasn't tested any other charge. The valence-band top is the perfect cell's highest level, moved by r²SCAN's step from its k-point to the true top, and the gap of 2.9 eV is DD-RSH-CAM's by our DFT code. These values leave out spin–orbit coupling, which narrows the ground state's gap by 0.28 eV. DD-RSH-CAM's share of exact exchange falls from 100% at short range to 15% at long range, which is the inverse of the crystal's electronic permittivity, and is half way between at 0.4 Å.", "As the Fermi level rises through the gap, the defect's charge goes from 0 to −1. (0/−1) is shallow: no deeper state of its hole was found, and a hydrogen-like model with a calculated band mass of 0.48 free-electron masses binds it by roughly 0.098 eV. No positive state was found to be stable in the gap.", "Counting from the valence-band top, the study from r²SCAN's energies, in HSE06's gap of 2.6 eV, has (0/−1) shallow, about 0.098 eV from the valence-band top by a hydrogen-like model.", "At a charge of −1, it has 2 Se at 2.45 Å and 2 Te at 2.61 Å, where Be had 2 Se at 2.31 Å and 2 Te at 2.43 Å.", "In DD-RSH-CAM some of the charge is in a band at a charge of 0, so that state is left out.", "These further numbers aren't settled. A state at a charge of 0 isn't counted, since some of the charge is in a band. If it is counted, then by DD-RSH-CAM's own states, at 0 and −1, (0/−1) lies 0.27 eV above the valence-band top. The energy of so spread a hole depends on the cell. At its one k-point, the perfect crystal's highest filled level lies 0.20 eV below the valence-band top, and the hole gains up to 0.25 eV by exchange with itself."]}, "run_times": {"this_property": ["Our DFT code, r²SCAN DFPT permittivity and Born charges with their ground state (8 atoms, 100 k-points, further k-points of its own for the field's response): 52 s on 4 vCPUs (AMD EPYC).", "Our DFT code, RPA@r²SCAN dielectric matrix at one q-point with its ground state (8 atoms, 4 k-points, 708 empty bands, 150 eV screening cutoff): 9 s on 16 vCPUs (AMD EPYC).", "Our DFT code, DD-RSH-CAM single point (8 atoms, 50 k-points): 30 s on 16 vCPUs (AMD EPYC).", "Our DFT code, DD-RSH-CAM's screened stand-in single point with band energies (8 atoms, 50 k-points, bands at 3 k-points): 43 s on 16 vCPUs (AMD EPYC).", "Our DFT code, r²SCAN single point (8 atoms, 50 k-points): 6 s on 4 vCPUs (AMD EPYC).", "Our DFT code, HSE06 single point with band energies (8 atoms, 50 k-points, bands at 3 k-points): 40 s on 16 vCPUs (AMD EPYC).", "Our DFT code, r²SCAN single point with band energies (8 atoms, 128 k-points, bands at 4 k-points): 10 s on 4 vCPUs (AMD EPYC).", "Our DFT code, r²SCAN DFPT Γ-point phonons, permittivity and Born charges with their ground state (8 atoms, 100 k-points, further k-points of its own for the field's response): 30 s on 16 vCPUs (AMD EPYC).", "pydefect, finite-size charge corrections, 9 runs: 2 to 3 s each on 4 vCPUs (AMD EPYC), summing to 25 s.", "Its runs, timed or not, include those on the perfect crystal, and the semilocal search for the defect's structures."]}}